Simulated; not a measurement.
{"formula": "V3CrGa2C2", "space_group": "P3m1", "property": "altermagnetism and spin splitting", "method": {"name": "r²SCAN", "program": "dft", "known_error": "Its classing of a given order agreed with a second analysis for all 137 antiferromagnets in our tests, so it is as sure as the calculated order and structure."}, "notes": ["The remaining notes are on the crystal's structure and ground state.", "r²SCAN puts the magnetic metals Cr, Fe and Co too low in energy beside many of their compounds, so one that has been made can seem unstable, most of all where that element is among its competing phases.", "r²SCAN can give a metal moments that are too large, or that the real one lacks, and can choose the wrong order."], "caution": "The crystal's structure or ground state is in some doubt; see the notes after the results.", "structure": {"cell": {"a": 2.91, "c": 12.779}, "sites": [["V", "1a", 0, 0, 0], ["V", "1a", 0, 0, 0.3288], ["V", "1b", "1/3", "2/3", 0.5013], ["Cr", "1b", "1/3", "2/3", 0.8296], ["Ga", "1a", 0, 0, 0.6664], ["Ga", "1b", "1/3", "2/3", 0.1642], ["C", "1c", "2/3", "1/3", 0.4152], ["C", "1c", "2/3", "1/3", 0.9133]], "relaxed_in": "r²SCAN", "starting_structure": "a calculated one from the Open Quantum Materials Database"}, "values": {"is_altermagnet": false, "largest_spin_moment_within_a_sphere_μB": 1.56}, "ground_state": {"method": "r²SCAN", "program": "dft", "energy_above_hull_meV_per_atom": 27, "magnetic_order": "antiferromagnetic"}, "notes_on_the_results": {"notes": ["In the calculated order, spins are opposed in 2/3 of the Cr–Cr pairs at 2.91 Å. The real crystal's pattern can be another.", "It isn't an altermagnet, since a translation takes one spin's atoms to the other's, which makes the two spins' bands the same at every k-point. None of the orders that were searched is one.", "The remaining notes are on the crystal's structure and ground state.", "A non-collinear magnetic order, of which none was calculated, is likely to be lower.", "In its magnetic order, a distortion shifts atoms by up to 0.01 Å, which is averaged out in the structure that is given."]}}